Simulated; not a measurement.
{"formula": "Ba2AlPuS5", "space_group": "Cmc2_1", "property": "Bader charges", "method": {"name": "r²SCAN+rVV10, with Bader's analysis of the density", "program": "our DFT code", "known_error": "In our tests on over 100 crystals, our DFT code's and VASP's mean charges of an element differed by 0.01 e in the median, and by about 0.3 e at most, in perchlorates, where our DFT code's match a calculation with all the electrons."}, "notes": ["Sites are numbered by element in the order of the structure's list, and are given only where an element's atoms differ by 0.05 e or more.", "A Bader charge is not an oxidation state: in a salt it's usually smaller, and in an alloy it also counts how the atoms share the space.", "Our own script averages the atoms' charges, and gives any maximum of the density on a bond between two like atoms of a non-metal or metalloid to those atoms.", "The values leave out spin–orbit coupling.", "The remaining notes are on the crystal's structure and ground state.", "A partly filled 5f shell has several states in r²SCAN, and a calculation can end in one that is up to 0.1 eV per atom above the lowest, with another gap and another ranking of the magnetic orders.", "r²SCAN puts the filled 5f levels of plutonium too high and the empty ones too low, so the real gap may be much wider than r²SCAN's.", "With spin–orbit coupling a gap in r²SCAN+rVV10 is usually too narrow, so it needn't be nearer the real one than the gap without.", "r²SCAN+rVV10 can choose the wrong magnetic order, or give one to a crystal that really has none."], "caution": "The crystal's structure or ground state is in some doubt; see the notes after the results.", "values": {"mean_charges_e": {"Ba": 1.49, "Al": 2.31, "Pu": 1.8, "S": -1.42}, "charges_of_unlike_sites_e": {"S1": -1.52, "S2": -1.3, "S3": -1.45, "S4": -1.33, "S5": -1.49}, "mean_basin_volumes_Å3": {"Ba": 26.0, "Al": 5.6, "Pu": 20.5, "S": 32.0}}, "structure": {"cell": {"a": 4.093, "b": 17.953, "c": 12.956}, "sites": [["Ba", "4a", 0, 0.1158, 0], ["Ba", "4a", 0, 0.1295, 0.3537], ["Al", "4a", 0, 0.4456, 0.2605], ["Pu", "4a", 0, 0.201, 0.656], ["S", "4a", 0, 0.0377, 0.6703], ["S", "4a", 0, 0.2956, 0.0144], ["S", "4a", 0, 0.3222, 0.3061], ["S", "4a", 0, 0.3496, 0.6742], ["S", "4a", 0, 0.496, 0.9094]], "relaxed_in": "r²SCAN+rVV10", "starting_structure": "a calculated one from the Alexandria database"}, "ground_state": {"method": "r²SCAN+rVV10", "program": "our DFT code", "energy_above_hull_meV_per_atom": 34, "magnetic_order": "ferromagnetic", "kind_of_order_is_decided_in_this_method": false}, "notes_on_the_results": {"notes": ["The remaining notes are on the crystal's structure and ground state.", "The ground state's moments on plutonium are the spins alone, without the orbital moments that spin–orbit coupling brings. The real moments on plutonium, and their order, may be quite different, or they may vanish.", "The magnetic order is undecided, since the lowest states are too close to rank with confidence."]}, "run_times": {"this_property": ["Our DFT code, r²SCAN+rVV10 single point with Bader charges (18 atoms, 120 k-points, spin-polarised): 2.9 min on 16 vCPUs (Intel Xeon)."]}}